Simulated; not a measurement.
{"formula": "YCuMgTe3", "space_group": "P2_1/m", "property": "Seebeck coefficient against doping and temperature", "of": {"carriers": "electrons"}, "method": {"name": "Boltzmann equation at a constant relaxation time, on r²SCAN's bands with spin–orbit coupling and without rVV10", "program": "The DFT code and BoltzTraP2 26.3.1", "known_error": "In our tests on 18 doped crystals with gaps under 1 eV in r²SCAN, it missed 76 measured coefficients by 24 μV/K in the median, and nine in ten by under 100. Our checks add no k-points between the lines that a note describes, so a value can occasionally be off by several times what they show, above all where many bands cross near an edge, as in a supercell."}, "notes": ["The undoped values hang on the gap, and the coefficient above all on the assumption that electrons and holes have the same relaxation time. At 300 K they hold only for a perfect crystal, since a real one's defects can outnumber so few carriers.", "Each mass is that of one parabolic band with as many electrons and the same conductivity or Seebeck coefficient. Those are of the electrons alone, and count the undoped crystal's own among them.", "The values without an axis are for grains of all orientations side by side. In so low a symmetry the axes are the conductivity's principal ones, which are found anew at each doping and temperature.", "While one sign of carrier conducts, the coefficient depends on how the relaxation time changes with energy, and not on its length. The second set of values has scattering in proportion to the density of states, which in doped crystals missed measurements by more, nearly always falling short, and sometimes had the wrong sign.", "Doping only moves the Fermi level in the static crystal's bands, which is crude at 10²¹ per cm³. Phonon drag and polarons are left out, and whether the crystal can be so doped or so heated isn't calculated.", "The remaining notes are on the crystal's structure and ground state.", "r²SCAN+rVV10 puts Cu's and Ag's filled d levels too high, so such a compound's gap is typically 0.6 to 1.1 eV too narrow, and can close."], "caution": "Some of these results are doubtful; see the notes after them.", "structure": {"cell": {"a": 8.207, "b": 4.079, "c": 9.642, "beta": 100.1}, "sites": [["Y", "2e", 0.1862, 0.25, 0.2743], ["Cu", "2e", 0.063, 0.25, 0.5702], ["Mg", "2e", 0.6619, 0.25, 0.1592], ["Te", "2e", 0.0822, 0.25, 0.8454], ["Te", "2e", 0.5947, 0.25, 0.8518], ["Te", "2e", 0.7399, 0.25, 0.4745]], "relaxed_in": "r²SCAN+rVV10", "starting_structure": "a calculated one from the Alexandria database"}, "values": {"net_doping_per_cm3": [1e+18, 1e+19, 1e+20, 1e+21], "seebeck_coefficient_microvolt_per_K": {"300 K": [-399, -208, -64, -30], "600 K": [-440, -294, -124, -57], "900 K": [-104, -312, -179, -82]}, "seebeck_coefficient_with_scattering_by_density_of_states_microvolt_per_K": {"300 K": [-356, -166, -31, -15], "600 K": [-405, -240, -68, -11], "900 K": [-172, -261, -104, -10]}, "seebeck_coefficient_by_axis_microvolt_per_K": {"best conducting": {"300 K": [-400, -209, -65, -39], "600 K": [-476, -292, -117, -70], "900 K": [42, -292, -196, -95]}, "second": {"300 K": [-396, -205, -65, -16], "600 K": [-405, -295, -132, -33], "900 K": [-374, -335, -162, -55]}, "third": {"300 K": [-415, -221, -56, -25], "600 K": [-432, -294, -115, -62], "900 K": [-89, -307, -176, -90]}}, "conductivity_over_relaxation_time_1e18_per_ohm_m_s": {"300 K": [0.08, 0.78, 6.6, 37], "600 K": [0.076, 0.69, 6.0, 36], "900 K": [0.27, 0.65, 5.3, 34]}, "conductivity_over_relaxation_time_by_axis_1e18_per_ohm_m_s": {"best conducting": {"300 K": [0.12, 1.2, 9.8, 68], "600 K": [0.11, 1.0, 8.8, 66], "900 K": [0.5, 0.94, 7.7, 63]}, "second": {"300 K": [0.11, 1.1, 8.6, 36], "600 K": [0.11, 0.93, 8.1, 34], "900 K": [0.27, 0.9, 7.5, 33]}, "third": {"300 K": [0.013, 0.13, 1.2, 6.3], "600 K": [0.013, 0.12, 1.0, 6.2], "900 K": [0.049, 0.11, 0.92, 6.0]}}, "undoped_seebeck_coefficient_microvolt_per_K": {"300 K": -30, "600 K": -18, "900 K": -22}, "undoped_seebeck_coefficient_with_scattering_by_density_of_states_microvolt_per_K": {"300 K": -177, "600 K": -150, "900 K": -116}, "undoped_seebeck_coefficient_by_axis_microvolt_per_K": {"best conducting": {"300 K": 280, "600 K": 183, "900 K": 128}, "second": {"300 K": -749, "600 K": -458, "900 K": -356}, "third": {"300 K": 253, "600 K": 44, "900 K": -8}}, "undoped_conductivity_over_relaxation_time_1e18_per_ohm_m_s": {"300 K": 6.6e-05, "600 K": 0.028, "900 K": 0.26}, "undoped_conductivity_over_relaxation_time_by_axis_1e18_per_ohm_m_s": {"best conducting": {"300 K": 0.00012, "600 K": 0.053, "900 K": 0.51}, "second": {"300 K": 5.9e-05, "600 K": 0.025, "900 K": 0.23}, "third": {"300 K": 1.4e-05, "600 K": 0.0055, "900 K": 0.048}}, "undoped_carriers_of_each_sign_per_cm3": {"300 K": 430000000000000.0, "600 K": 2.1e+17, "900 K": 2.4e+18}, "fermi_level_above_the_conduction_band_bottom_eV": {"300 K": [-0.06, 0.01, 0.14, 0.45], "600 K": [-0.17, -0.05, 0.12, 0.44], "900 K": [-0.23, -0.13, 0.08, 0.42]}, "conductivity_mass_in_electron_masses": {"300 K": [0.35, 0.36, 0.43, 0.77], "600 K": [0.4, 0.41, 0.47, 0.79], "900 K": [0.47, 0.47, 0.53, 0.83]}, "seebeck_mass_in_electron_masses": {"300 K": [0.48, 0.48, 0.47, 1.0], "600 K": [0.48, 0.49, 0.51, 0.97], "900 K": [0.53, 0.53, 0.57, 0.95]}, "highest_power_factor_over_relaxation_time_1e10_W_per_m_K2_s": {"300 K": 4.2, "600 K": 12, "900 K": 23}, "doping_at_that_power_factor_per_cm3": {"300 K": 7e+20, "600 K": 8e+20, "900 K": 8e+20}, "seebeck_coefficient_at_that_power_factor_microvolt_per_K": {"300 K": -39, "600 K": -65, "900 K": -90}, "with_a_coefficient_of_at_least_100_microvolt_per_K": {"highest_power_factor_over_relaxation_time_1e10_W_per_m_K2_s": {"300 K": 3.7, "600 K": 9.3, "900 K": 22}, "doping_at_that_power_factor_per_cm3": {"300 K": 2e+19, "600 K": 7e+19, "900 K": 6e+20}, "seebeck_coefficient_at_that_power_factor_microvolt_per_K": {"300 K": -145, "600 K": -143, "900 K": -101}}, "gap_of_these_bands_eV": 0.52}, "ground_state": {"method": "r²SCAN+rVV10", "program": "dft", "energy_above_hull_meV_per_atom": 28, "magnetic_order": "none"}, "notes_on_the_results": {"notes": ["The undoped crystal's own electrons and holes change the coefficient by 10 μV/K or more up to 10¹⁸ per cm³ at 600 K and up to 10¹⁹ at 900 K, and the second set's often at heavier doping and lower temperature too. Those values hang on the gap, and on giving electrons and holes the same relaxation time. r²SCAN usually makes a gap too narrow. HSE06 gives these bands a gap of 0.88 eV.", "The bands have a gap of 0.52 eV, against a gap of 0.61 eV without spin–orbit coupling.", "Within 0.3 eV of their bottom, the conduction bands have minima at the zone-boundary point k = (0, 0, 0.5) (one valley) and at Γ (one valley, 0.28 eV higher). Here k is in the reciprocal axes of the conventional cell. Valleys with a barrier of under 15 meV between them count as one. Where two bands cross, the interpolation can make the crossing look like a valley.", "The sums count the calculated bands' states within 1.2 eV of the band edges, with BoltzTraP2's limit on the Fermi function's argument (fd._FD_XMAX) set to 60. For the second set, our script finds the mean squared velocity at each energy in bins of 0.005 meV, on up to eight randomly shifted k-meshes.", "BoltzTraP2 interpolated the bands from 890 k-points that symmetry leaves distinct, and misses further points near the edges by about 1 meV. The crystal's lattice planes lie up to 9.5 Å apart, so each k-point near a band edge was put on a line of 16 across the zone, at right angles to those planes. As a check, the sums were repeated with lines of half as many, and with a Fourier series that is smoother from one line to the next, each time with other random shifts. That changes the given tables of Seebeck coefficients and conductivities by 1% or less, with a coefficient's size taken as at least 86 μV/K and at most 500.", "The highest power factor is sought among the dopings of 10¹⁷ to 10²¹ per cm³ that give the coefficient the carriers' own sign, and leave the Fermi level within 0.5 eV of the gap. At 300, 600 and 900 K its coefficient is under 100 μV/K in size, so the carriers' own conduction of heat would leave a poor thermoelectric."]}, "run_times": {"this_property": ["r²SCAN single point, 2 runs (12 atoms): 9 s (30 k-points) and 22 s (120 k-points) on 4 vCPUs (AMD EPYC).", "r²SCAN single point with band energies (12 atoms, 84 k-points, bands at 141 k-points): 22 s on 16 vCPUs (AMD EPYC).", "r²SCAN single point with band energies, 2 runs (12 atoms, 84 k-points): 16 s (bands at 10 k-points) and 22 s (bands at 21 k-points) on 4 vCPUs (AMD EPYC).", "r²SCAN+SOC single point with band energies, 4 runs (12 atoms, 60 k-points): from 30 s (bands at 39 k-points) to 56 s (bands at 98 k-points) on 16 vCPUs (Intel Xeon), summing to 3.1 min.", "r²SCAN+SOC single point with band energies, 3 runs (12 atoms, 60 k-points): from 3.0 min (bands at 214 k-points) to 15 min (bands at 215 k-points) on 16 vCPUs (Intel Xeon), summing to 21 min.", "BoltzTraP2, band interpolation and Boltzmann transport, 3 runs (12 atoms, 8 bands): from 23 s to 41 s (both of those: 890 irreducible k-points) on 4 vCPUs (AMD EPYC), summing to 95 s.", "BoltzTraP2, band interpolation and search for valleys (12 atoms, 8 bands, 252 irreducible k-points): 9 s on 4 vCPUs (AMD EPYC).", "Together these used 6.8 vCPU-hours."]}}